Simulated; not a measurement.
{"series": "elimination from an adsorbed fragment, as the crystal changes (reaction: SiH₂CH₃* + H* → SiH₂* + CH₄(g); face: (001)-2×1; cover of the other sites: H; site: the two atoms of one dimer)", "what_changes": "the crystal", "about": "These values are gathered from the members' own records, and the series may have further members that aren't given here. A pair of members is compared in the methods that have both. The methods disagree on it if two put it in opposite orders, each by more than any stated margin, and it's otherwise too close to tell if one is within that margin. Signs are counted likewise. A percentage is null where the mean size is within the margin. Agreement between methods doesn't show that they're right.", "quantities": [{"quantity": "the barrier from the lowest earlier minimum on the surface to the saddle, in eV", "methods_and_checks": [{"for": ["Ge, at the two atoms of one dimer (Ge–SiH₂CH₃ and Ge–H)"], "about": "Plane-wave PAW DFT on slabs in the DFT code, with no zero-point terms. A learned potential proposed the structures, r²SCAN+rVV10 converged them, and any other method is a single point on those. This sort of step hasn't been checked against measurements. Where 17 of our saddles' energies from the gas were set against experiments, mostly for small molecules on silicon and metals, r²SCAN+rVV10 was off by 0.38 eV on average (70% of their mean size), and too low in 16. On the same structures the error was 0.30 eV (55%) in rev-vdW-DF2, 0.28 eV (51%) in RPBE. RPBE has no dispersion term, so can put a state that dispersion binds, as it does a large adsorbed molecule, far too high. The methods' agreement is therefore also counted without it."}, {"for": ["Si, at the two atoms of one dimer (Si–SiH₂CH₃ and Si–H)"], "about": "Plane-wave PAW DFT on slabs in the DFT code, with no zero-point terms. A learned potential proposed the structures, r²SCAN+rVV10 converged them, and any other method is a single point on those. This sort of step hasn't been checked against measurements. Where 17 of our saddles' energies from the gas were set against experiments, mostly for small molecules on silicon and metals, r²SCAN+rVV10 was off by 0.38 eV on average (70% of their mean size), and too low in 16. On the same structures the error was 0.30 eV (55%) in rev-vdW-DF2, 0.28 eV (51%) in RPBE. RPBE has no dispersion term, so can put a state that dispersion binds, as it does a large adsorbed molecule, far too high. The methods' agreement is therefore also counted without it. A value “on a cluster” is a hybrid's on the slab, corrected to the named method on a cluster that is cut from it, and so isn't independent of that hybrid's."}], "members": [{"member": "Ge, at the two atoms of one dimer (Ge–SiH₂CH₃ and Ge–H)", "note": "Its own record lists a doubt.", "r²SCAN+rVV10": 2.51, "HSE06-D3(BJ)": 2.52, "rev-vdW-DF2": 2.3, "RPBE": 2.41, "ωB97M-V": 2.78}, {"member": "Si, at the two atoms of one dimer (Si–SiH₂CH₃ and Si–H)", "note": "Its own record lists a doubt.", "r²SCAN+rVV10": 2.87, "CCSD(T) on a cluster": 3.1, "HSE06-D3(BJ)": 2.8, "rev-vdW-DF2": 2.7, "RPBE": 2.79, "ωB97M-V": 3.06}], "agreement": {"margin": 0.03, "all methods but RPBE and CCSD(T) on a cluster": {"on_each_member's_sign": {"agree": 2, "disagree": 0}, "on_each_pair's_order": {"agree": 1, "disagree": 0}}, "all methods": {"on_each_member's_sign": {"agree": 2, "disagree": 0}, "on_each_pair's_order": {"agree": 1, "disagree": 0}}, "HSE06-D3(BJ) against r²SCAN+rVV10": {"on_each_member's_sign": {"agree": 2, "disagree": 0}, "on_each_pair's_order": {"agree": 1, "disagree": 0}, "mean_difference": -0.03, "mean_absolute_difference_as_percent_of_the_mean_size": 1.5, "mean_absolute_difference_in_changes_between_members_as_percent_of_their_mean_size": 22.2}, "rev-vdW-DF2 against r²SCAN+rVV10": {"on_each_member's_sign": {"agree": 2, "disagree": 0}, "on_each_pair's_order": {"agree": 1, "disagree": 0}, "mean_difference": -0.19, "mean_absolute_difference_as_percent_of_the_mean_size": 7.1, "mean_absolute_difference_in_changes_between_members_as_percent_of_their_mean_size": 11.1}, "ωB97M-V against r²SCAN+rVV10": {"on_each_member's_sign": {"agree": 2, "disagree": 0}, "on_each_pair's_order": {"agree": 1, "disagree": 0}, "mean_difference": 0.23, "mean_absolute_difference_as_percent_of_the_mean_size": 8.6, "mean_absolute_difference_in_changes_between_members_as_percent_of_their_mean_size": 22.2}, "RPBE against r²SCAN+rVV10": {"on_each_member's_sign": {"agree": 2, "disagree": 0}, "on_each_pair's_order": {"agree": 1, "disagree": 0}, "mean_difference": -0.09, "mean_absolute_difference_as_percent_of_the_mean_size": 3.3, "mean_absolute_difference_in_changes_between_members_as_percent_of_their_mean_size": 5.6}}}, {"quantity": "the largest rise on the whole way from the reactants to the products, any desorption included, in eV", "methods_and_checks": [{"for": ["Ge, at the two atoms of one dimer (Ge–SiH₂CH₃ and Ge–H)"], "about": "Plane-wave PAW DFT on slabs in the DFT code, with no zero-point terms. A learned potential proposed the structures, r²SCAN+rVV10 converged them, and any other method is a single point on those. This sort of step hasn't been checked against measurements. Where 17 of our saddles' energies from the gas were set against experiments, mostly for small molecules on silicon and metals, r²SCAN+rVV10 was off by 0.38 eV on average (70% of their mean size), and too low in 16. On the same structures the error was 0.30 eV (55%) in rev-vdW-DF2, 0.28 eV (51%) in RPBE. RPBE has no dispersion term, so can put a state that dispersion binds, as it does a large adsorbed molecule, far too high. The methods' agreement is therefore also counted without it."}, {"for": ["Si, at the two atoms of one dimer (Si–SiH₂CH₃ and Si–H)"], "about": "Plane-wave PAW DFT on slabs in the DFT code, with no zero-point terms. A learned potential proposed the structures, r²SCAN+rVV10 converged them, and any other method is a single point on those. This sort of step hasn't been checked against measurements. Where 17 of our saddles' energies from the gas were set against experiments, mostly for small molecules on silicon and metals, r²SCAN+rVV10 was off by 0.38 eV on average (70% of their mean size), and too low in 16. On the same structures the error was 0.30 eV (55%) in rev-vdW-DF2, 0.28 eV (51%) in RPBE. RPBE has no dispersion term, so can put a state that dispersion binds, as it does a large adsorbed molecule, far too high. The methods' agreement is therefore also counted without it. A value “on a cluster” is a hybrid's on the slab, corrected to the named method on a cluster that is cut from it, and so isn't independent of that hybrid's."}], "members": [{"member": "Ge, at the two atoms of one dimer (Ge–SiH₂CH₃ and Ge–H)", "note": "Its own record lists a doubt.", "r²SCAN+rVV10": 2.51, "HSE06-D3(BJ)": 2.52, "rev-vdW-DF2": 2.3, "RPBE": 2.41, "ωB97M-V": 2.78}, {"member": "Si, at the two atoms of one dimer (Si–SiH₂CH₃ and Si–H)", "note": "Its own record lists a doubt.", "r²SCAN+rVV10": 2.87, "CCSD(T) on a cluster": 3.1, "HSE06-D3(BJ)": 2.8, "rev-vdW-DF2": 2.7, "RPBE": 2.79, "ωB97M-V": 3.06}], "agreement": {"margin": 0.03, "all methods but RPBE and CCSD(T) on a cluster": {"on_each_member's_sign": {"agree": 2, "disagree": 0}, "on_each_pair's_order": {"agree": 1, "disagree": 0}}, "all methods": {"on_each_member's_sign": {"agree": 2, "disagree": 0}, "on_each_pair's_order": {"agree": 1, "disagree": 0}}, "HSE06-D3(BJ) against r²SCAN+rVV10": {"on_each_member's_sign": {"agree": 2, "disagree": 0}, "on_each_pair's_order": {"agree": 1, "disagree": 0}, "mean_difference": -0.03, "mean_absolute_difference_as_percent_of_the_mean_size": 1.5, "mean_absolute_difference_in_changes_between_members_as_percent_of_their_mean_size": 22.2}, "rev-vdW-DF2 against r²SCAN+rVV10": {"on_each_member's_sign": {"agree": 2, "disagree": 0}, "on_each_pair's_order": {"agree": 1, "disagree": 0}, "mean_difference": -0.19, "mean_absolute_difference_as_percent_of_the_mean_size": 7.1, "mean_absolute_difference_in_changes_between_members_as_percent_of_their_mean_size": 11.1}, "ωB97M-V against r²SCAN+rVV10": {"on_each_member's_sign": {"agree": 2, "disagree": 0}, "on_each_pair's_order": {"agree": 1, "disagree": 0}, "mean_difference": 0.23, "mean_absolute_difference_as_percent_of_the_mean_size": 8.6, "mean_absolute_difference_in_changes_between_members_as_percent_of_their_mean_size": 22.2}, "RPBE against r²SCAN+rVV10": {"on_each_member's_sign": {"agree": 2, "disagree": 0}, "on_each_pair's_order": {"agree": 1, "disagree": 0}, "mean_difference": -0.09, "mean_absolute_difference_as_percent_of_the_mean_size": 3.3, "mean_absolute_difference_in_changes_between_members_as_percent_of_their_mean_size": 5.6}}}, {"quantity": "the reaction energy, in eV", "methods_and_checks": [{"for": ["Ge, at the two atoms of one dimer (Ge–SiH₂CH₃ and Ge–H)"], "about": "Plane-wave PAW DFT on slabs in the DFT code, with no zero-point terms. A learned potential proposed the structures, r²SCAN+rVV10 converged them, and any other method is a single point on those. This sort of step hasn't been checked against measurements. Where 17 of our saddles' energies from the gas were set against experiments, mostly for small molecules on silicon and metals, r²SCAN+rVV10 was off by 0.38 eV on average (70% of their mean size), and too low in 16. On the same structures the error was 0.30 eV (55%) in rev-vdW-DF2, 0.28 eV (51%) in RPBE. RPBE has no dispersion term, so can put a state that dispersion binds, as it does a large adsorbed molecule, far too high. The methods' agreement is therefore also counted without it."}, {"for": ["Si, at the two atoms of one dimer (Si–SiH₂CH₃ and Si–H)"], "about": "Plane-wave PAW DFT on slabs in the DFT code, with no zero-point terms. A learned potential proposed the structures, r²SCAN+rVV10 converged them, and any other method is a single point on those. This sort of step hasn't been checked against measurements. Where 17 of our saddles' energies from the gas were set against experiments, mostly for small molecules on silicon and metals, r²SCAN+rVV10 was off by 0.38 eV on average (70% of their mean size), and too low in 16. On the same structures the error was 0.30 eV (55%) in rev-vdW-DF2, 0.28 eV (51%) in RPBE. RPBE has no dispersion term, so can put a state that dispersion binds, as it does a large adsorbed molecule, far too high. The methods' agreement is therefore also counted without it. A value “on a cluster” is a hybrid's on the slab, corrected to the named method on a cluster that is cut from it, and so isn't independent of that hybrid's."}], "members": [{"member": "Ge, at the two atoms of one dimer (Ge–SiH₂CH₃ and Ge–H)", "note": "Its own record lists a doubt.", "r²SCAN+rVV10": 0.96, "HSE06-D3(BJ)": 1.02, "rev-vdW-DF2": 0.86, "RPBE": 0.65, "ωB97M-V": 1.16}, {"member": "Si, at the two atoms of one dimer (Si–SiH₂CH₃ and Si–H)", "note": "Its own record lists a doubt.", "r²SCAN+rVV10": 1.11, "HSE06-D3(BJ)": 1.16, "rev-vdW-DF2": 1.07, "RPBE": 0.82, "ωB97M-V": 1.29}], "agreement": {"margin": 0.03, "all methods but RPBE": {"on_each_member's_sign": {"agree": 2, "disagree": 0}, "on_each_pair's_order": {"agree": 1, "disagree": 0}}, "all methods": {"on_each_member's_sign": {"agree": 2, "disagree": 0}, "on_each_pair's_order": {"agree": 1, "disagree": 0}}, "HSE06-D3(BJ) against r²SCAN+rVV10": {"on_each_member's_sign": {"agree": 2, "disagree": 0}, "on_each_pair's_order": {"agree": 1, "disagree": 0}, "mean_difference": 0.055, "mean_absolute_difference_as_percent_of_the_mean_size": 5.3, "mean_absolute_difference_in_changes_between_members_as_percent_of_their_mean_size": 6.7}, "rev-vdW-DF2 against r²SCAN+rVV10": {"on_each_member's_sign": {"agree": 2, "disagree": 0}, "on_each_pair's_order": {"agree": 1, "disagree": 0}, "mean_difference": -0.07, "mean_absolute_difference_as_percent_of_the_mean_size": 6.8, "mean_absolute_difference_in_changes_between_members_as_percent_of_their_mean_size": 40.0}, "ωB97M-V against r²SCAN+rVV10": {"on_each_member's_sign": {"agree": 2, "disagree": 0}, "on_each_pair's_order": {"agree": 1, "disagree": 0}, "mean_difference": 0.19, "mean_absolute_difference_as_percent_of_the_mean_size": 18.4, "mean_absolute_difference_in_changes_between_members_as_percent_of_their_mean_size": 13.3}, "RPBE against r²SCAN+rVV10": {"on_each_member's_sign": {"agree": 2, "disagree": 0}, "on_each_pair's_order": {"agree": 1, "disagree": 0}, "mean_difference": -0.3, "mean_absolute_difference_as_percent_of_the_mean_size": 29.0, "mean_absolute_difference_in_changes_between_members_as_percent_of_their_mean_size": 13.3}}}]}